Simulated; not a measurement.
{"formula": "Ac4CoBr5", "space_group": "Immm", "property": "band gap", "method": {"name": "HSE06, without phonons or spin–orbit coupling", "program": "dft", "known_error": "In our tests HSE06 left no gap in two magnets that are measured to have one of about 1 eV or more."}, "notes": ["The calculation keeps the crystal's symmetry, so it could miss a gap that needs orbitals or charges to order, or atoms to pair.", "The remaining notes are on the crystal's structure and ground state.", "Without a U, r²SCAN+rVV10 can turn an insulating oxide or halide with moments into a metal.", "r²SCAN+rVV10 can give a metal moments that are too large, or that the real one lacks, and can choose the wrong order."], "caution": "The crystal's structure or ground state is in some doubt; see the notes after the results.", "values": {"band_gap_eV": 0.0}, "structure": {"cell": {"a": 4.272, "b": 8.834, "c": 18.276}, "sites": [["Co", "2a", 0, 0, 0], ["Ac", "4h", 0, 0.2805, 0.5], ["Ac", "4i", 0, 0, 0.1646], ["Br", "2d", 0.5, 0, 0.5], ["Br", "8l", 0, 0.2225, 0.3281]], "relaxed_in": "r²SCAN+rVV10", "starting_structure": "a calculated one from the Alexandria database"}, "ground_state": {"method": "r²SCAN+rVV10", "program": "dft", "energy_above_hull_meV_per_atom": 54, "band_gap_eV": 0.0, "band_gap_with_spin_orbit_eV": 0.0, "magnetic_order": "antiferromagnetic"}, "notes_on_the_results": {"notes": ["The valence and conduction bands overlap, by at least 0.20 eV.", "The remaining notes are on the crystal's structure and ground state.", "The crystal's relaxation moved far from the starting structure.", "The crystal's relaxation began in space group C2/m with 10 atoms in the primitive cell, and ended within 0.03 Å of the higher symmetry of space group Immm."]}, "run_times": {"this_property": ["HSE06 single point with band energies, 2 runs (20 atoms, 6 k-points, bands at 1 k-point, spin-polarised): 55 to 56 s each on 32 vCPUs (Intel Xeon).", "PBEsol+U single point, 6 runs (20 atoms, 4 k-points, spin-polarised): 41 to 68 s each on 4 vCPUs (Intel Xeon), summing to 6.1 min.", "PBEsol+U search for the lowest filling of the orbitals (20 atoms, 4 k-points, spin-polarised, light settings): 1.7 min on 4 vCPUs (Intel Xeon).", "Together these used 90 vCPU-minutes."]}}